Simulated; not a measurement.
{"formula": "ZrO2", "space_group": "P2_1/c", "property": "point defect", "of": {"defect": "Pt on Zr's site"}, "method": {"name": "DD-RSH-CAM supercell at one k-point, with the atoms relaxed from where r²SCAN left them after a search in PBEsol, and corrected for its size, with r²SCAN's changes of energy in a larger supercell of 144 atoms", "program": "VASP 6.6.1, with our DFT code for the band gap and the permittivities, and pydefect 0.10.1 for the correction", "known_error": "Only four levels of V to Ni in semiconductors were checked, which were 0.5 eV from measured ones on average and up to 1.2; those tests had no larger supercell, no relaxation in the hybrid and no 4d or 5d guest. This method failed a later check on impurities of many sorts, though it would have passed without the cases in Ge. It missed 6 of 24 measured levels, and we allowed at most a fifth. With each missed one put at a band edge, it was off by 19% of the gap on average, and a guess of mid-gap by 28%. That leaves out 82 more, which it hadn't settled or hadn't been run for. Of the 17 in hosts other than Ge it missed 3, and was off by 14%, against that guess's 25%."}, "notes": ["Charges from +2 to −4 were calculated, in a supercell of 72 atoms whose images lie 9.6 Å apart. There, at one mean-value k-point, away from Γ, VASP relaxed 68 defect structures with PBEsol, and then, with r²SCAN, the best at each charge that the defect held. A relaxation stops, often at its first step in the second functional, once it is predicted to gain under 4 meV more in the first or 8 meV in the second, and that gain is counted. One that runs out of steps may have up to 50 meV left. The size correction (after Kumagai and Oba) uses a static permittivity of 17 to 23 by axis.", "Where Pt has a partly filled d or f shell, its levels are less sure, since its starting structures and spins come from semilocal functionals, and a hybrid too can misplace such a shell.", "Each charge's spin was chosen at a k-point that splits degenerate levels, and in PBEsol unless another came close there, so a higher one may be the true one. An electron that might trap itself beside it wasn't sought. Only the nearest neighbours are listed, so longer bonds may be left out.", "Spin–orbit coupling is left out, though it is strong in the 5d shell of Pt, so any level or spin that involves that shell is less sure.", "The remaining notes are on the crystal's structure and ground state.", "The gap in r²SCAN is typically 20 to 30% too narrow, by our tests."], "values": {"host_band_gap_eV": 6.27, "stable_charges": [1, 0, -2, -4], "transition_levels": [{"charges": "+1/0", "above_valence_band_eV": 1.67, "below_conduction_band_eV": 4.61}, {"charges": "0/-2", "above_valence_band_eV": 3.38, "below_conduction_band_eV": 2.9}, {"charges": "-2/-4", "above_valence_band_eV": 5.21, "below_conduction_band_eV": 1.06}]}, "structure": {"cell": {"a": 5.154, "b": 5.225, "c": 5.332, "beta": 99.41}, "sites": [["Zr", "4e", 0.2239, 0.0422, 0.2903], ["O", "4e", 0.0503, 0.7427, 0.5222], ["O", "4e", 0.4313, 0.1674, 0.6551]], "relaxed_in": "r²SCAN", "starting_structure": "a measured one from the Crystallography Open Database"}, "ground_state": {"method": "r²SCAN", "program": "our DFT code", "energy_above_hull_meV_per_atom": 0, "magnetic_order": "none"}, "notes_on_the_results": {"notes": ["VASP then relaxed the perfect cell and seven of the defect's structures in DD-RSH-CAM, on the same lattice. The perfect cell's atoms moved by up to 0.05 Å, which gained 0.12 eV, and the defect's structures were given the same moves beforehand. The valence-band top is the perfect cell's highest level, moved by r²SCAN's step from its k-point to the true top. The gap of 6.27 eV is DD-RSH-CAM's by our DFT code on r²SCAN's structure, plus the 0.11 eV by which relaxing widened it at the cell's k-point. DD-RSH-CAM's share of exact exchange falls from 100% at short range to 21% at long range, which is the inverse of the crystal's electronic permittivity, and is half way between at 0.3 Å. Where a band edge is made of d levels whose shell isn't full, DD-RSH-CAM's gap can be far too wide: by 1 to 3 eV in the monoxides from MnO to NiO (Liu et al., 2020, J. Phys.: Condens. Matter 32, 015502). In our tests it is 0.7 eV too wide in TiO₂, whose shell is empty, and in LiCoO₂, whose cobalt has no moment, it is 6.5 eV where HSE06 gives 4.2.", "With r²SCAN, VASP also relaxed the states that are stable or nearly so in a larger supercell, of 144 atoms whose images lie 12.5 Å apart, and corrected them likewise. That changed their energies by +0.05 eV at +2, +0.01 eV at +1, +0.03 eV at 0, +0.04 eV at −1, +0.06 eV at −2, +0.08 eV at −3 and +0.06 eV at −4. DD-RSH-CAM wasn't run in that cell, and its energies at those charges are given the same changes.", "As the Fermi level rises through the gap, the defect's charge goes from +1 to 0, then −2, then −4. (+1/0) lies 1.67 eV above the valence-band top and 4.61 eV below the conduction-band bottom. (0/−2) lies 3.38 eV above the valence-band top and 2.90 eV below the conduction-band bottom. It takes more than one electron at once (negative U), and there the charge −1 lies 0.28 eV higher. (−2/−4) lies 5.21 eV above the valence-band top and 1.06 eV below the conduction-band bottom. It takes more than one electron at once (negative U), and there the charge −3 lies 0.37 eV higher.", "Counting from the valence-band top, the study from r²SCAN's energies, in HSE06's gap of 5.2 eV, has (+2/+1) at 0.39 eV; (+1/0) at 1.04 eV; (0/−2) at 2.93 eV; (−2/−4) at 4.45 eV. That puts (+2/+1) 4.81 eV, (+1/0) 4.17 eV, (0/−2) 2.27 eV and (−2/−4) 0.76 eV below HSE06's conduction-band bottom.", "At a charge of 0, it has 6 O at 1.95 to 2.14 Å, where Zr had 7 O at 2.05 to 2.28 Å (of which 1 O is now 2.91 Å away), and lies 0.3 Å off the site. At a charge of +1, with one unpaired electron and 84% of the atoms' spin on one O, it has 6 O at 1.96 to 2.10 Å, where Zr had 7 O at 2.05 to 2.28 Å (of which 1 O is now 2.93 Å away), and lies 0.3 Å off the site. At a charge of −2, it has 4 O at 1.97 to 2.04 Å, where Zr had 7 O at 2.05 to 2.28 Å (of which 3 O are now 3.05 to 3.15 Å away), and lies 0.9 Å off the site. At a charge of −4, it has 2 O at 1.93 to 2.00 Å, where Zr had 7 O at 2.05 to 2.28 Å (of which 5 O are now 2.50 to 3.79 Å away), and lies 1.4 Å off the site, and one O atom has moved 0.9 Å away from the defect's site.", "At a charge of +2 it can rearrange, but the best such structure that was found misses being stable by 0.11 eV where it comes nearest: it has 7 O at 1.93 to 2.09 Å, where Zr had 7 O at 2.05 to 2.28 Å.", "The defect's own relaxation in DD-RSH-CAM gained 0.10 eV at +2, 0.42 eV at +1, 0.02 eV at 0, 0.02 eV at −1, 0.05 eV at −2, 0.06 eV at −3 and 0.09 eV at −4.", "The following capture's numbers are only for information, and aren't settled, since one of its two states isn't counted as stable. At a charge of −1 the defect can capture an electron from the conduction-band bottom, which frees 3.18 eV. The atoms then move, by 15.5 amu^½ Å in mass-weighted distance, and give 2.45 eV to phonons, so the emission peaks at 0.73 eV. Of that relaxation, 0.31 eV is the correction for the cell's size, mostly for the ions' polarisation beyond it. The motion and its forces are only those within the cell. By the forces that set off that motion, the phonons' mean energy is 39 meV, and so the Huang–Rhys factor is 63. That makes the band 0.73 eV wide at half its height in the cold, and 0.91 eV at 300 K. The two states' parabolas cross 0.05 eV up, which is the classical barrier to capture without light. Any error in DD-RSH-CAM's gap passes into these energies. This capture is at the level (−1/−2), 3.09 eV above the valence-band top and 3.18 eV below the conduction-band bottom. That isn't among the levels above, since the state at a charge of −1 misses being stable by 0.28 eV where it comes nearest. In that state, with one unpaired electron and 70% of the atoms' spin on one Pt, it has 6 O at 1.99 to 2.31 Å, where Zr had 7 O at 2.05 to 2.28 Å (of which 1 O is now 2.90 Å away), and lies 0.3 Å off the site.", "The functionals r²SCAN, HSE06 and DD-RSH-CAM agree that this defect can turn positive (a donor level) or negative (an acceptor level), but not on its charges: in r²SCAN and HSE06 it is stable at a charge of +2, +1, 0, −2 and −4; in DD-RSH-CAM at +1, 0, −2 and −4. A level counts here however deep it is, and needn't dope the crystal. Of the levels that can be compared, (+1/0) differs most: r²SCAN, HSE06 and DD-RSH-CAM put it 20%, 17% and 27% of the way up their gaps, and differ by 10% of the gap. These results aren't independent: each hybrid starts from r²SCAN's structures and spins and tries no other charge, and r²SCAN takes HSE06's band edges.", "Across a series of dopants on Zr's site in this crystal, r²SCAN, HSE06 and DD-RSH-CAM mostly agree on the trend of the levels that all three give as values. Among 13 dopants, 30 pairs of those levels have the same charges and lie at least 5% of the gap apart in some functional, and all three put 29 of these pairs in the same order. That leaves out any level that one of them doesn't settle, on which they may agree less. On whether a dopant can turn positive, negative, both or neither anywhere in the gap, they agree for 10 of the 10 whose stable charges all three give."]}, "run_times": {"this_property": ["Our DFT code, r²SCAN DFPT permittivity and Born charges with their ground state (12 atoms, 72 k-points, further k-points of its own for the field's response): 9 s on 16 vCPUs (Intel Xeon).", "Our DFT code, RPA@r²SCAN dielectric matrix at one q-point with its ground state (12 atoms, 4 k-points, 1,272 empty bands, 150 eV screening cutoff): 15 s on 16 vCPUs (AMD EPYC).", "Our DFT code, DD-RSH-CAM single point (12 atoms, 40 k-points): 30 s on 16 vCPUs (Intel Xeon).", "Our DFT code, DD-RSH-CAM's screened stand-in single point with band energies (12 atoms, 40 k-points, bands at 5 k-points): 45 s on 16 vCPUs (AMD EPYC).", "Our DFT code, r²SCAN single point (12 atoms, 72 k-points): 8 s on 4 vCPUs (AMD EPYC).", "Our DFT code, HSE06 single point with band energies (12 atoms, 40 k-points, bands at 5 k-points): 29 s on 16 vCPUs (AMD EPYC).", "Our DFT code, r²SCAN single point with band energies (12 atoms, 126 k-points, bands at 4 k-points): 7 s on 4 vCPUs (AMD EPYC).", "Our DFT code, r²SCAN DFPT Γ-point phonons, permittivity and Born charges with their ground state (12 atoms, 72 k-points, further k-points of its own for the field's response): 28 s on 16 vCPUs (Intel Xeon).", "pydefect, finite-size charge corrections, 85 runs: 2 to 3 s each on 4 vCPUs, summing to 3.6 min.", "Its runs, timed or not, include those on the perfect crystal, and the semilocal search for the defect's structures."]}}